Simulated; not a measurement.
{"formula": "Mg3Sb2", "space_group": "P-3m1", "property": "an insulator's optical gap, which is its quasiparticle gap less the exciton's binding", "method": {"name": "G₀W₀ with the Wannier–Mott model, starting from the crystal as relaxed in r²SCAN+rVV10", "program": "dft", "as_run": ["Optical gap by G₀W₀, with the Wannier–Mott model in place of the Bethe–Salpeter equation, in the DFT code, from r²SCAN's states on its structure from r²SCAN+rVV10. Spin–orbit coupling, phonons and the ions' screening are left out."], "by_quantity": ["optical gap: G₀W₀ and the Wannier–Mott model, for the lowest exciton, which may be dark or indirect; estimated for the indirect exciton, with the direct one at 2.08 eV, and with the binding by the Wannier–Mott model"], "in_general": "The lowest singlet exciton's binding energy is taken off G₀W₀'s gap from r²SCAN, which copper can make 1 eV too low. Spin–orbit coupling, phonons and the ions' screening are left out. The result missed 45 measured optical gaps above 3 eV by 0.4 eV on average, against HSE06's 0.8. It was 0.3 eV too high in d⁰ and f⁰ oxides under 5 eV, probably partly because our basis is incomplete, and averaged 0.3 too low above 5 eV. The DFT code calculates the quasiparticle levels and solves the equation. Our own scripts extrapolate both in k-points and basis, subtract the binding from the gap, and use the Wannier–Mott formula for an exciton that is too wide.", "caveats": ["No parameter was fitted to measurement, but r²SCAN is G₀W₀'s usual start here because it came nearest to measured gaps in tests, which may have included this crystal."]}, "notes": ["Optical gap by G₀W₀, with the Wannier–Mott model in place of the Bethe–Salpeter equation, in the DFT code, from r²SCAN's states on its structure from r²SCAN+rVV10. Spin–orbit coupling, phonons and the ions' screening are left out."], "caution": "Some of these results are doubtful; see the notes after them.", "values": {"optical_gap_by_G₀W₀_and_the_Wannier–Mott_model_in_eV": "0.94 (estimated for the indirect exciton, with the direct one at 2.08 eV, and with the binding by the Wannier–Mott model)", "energy_of_the_lowest_direct_exciton_by_G₀W₀_and_the_Wannier–Mott_model_in_eV": 2.08, "excess_of_the_least_direct_gap_over_the_band_gap_by_G₀W₀_before_the_exciton_in_eV": 1.15, "binding_energy_of_the_exciton_that_the_optical_gap_counts_in_eV": "0.02 (by the Wannier–Mott model)", "band_gap_by_G₀W₀_before_the_exciton_in_eV": 0.96, "is_found_to_have_a_dark_or_weak_lowest_exciton_with_no_bright_line_within_0.4_eV_(counted_as_no_if_its_brightness_isn't_calculated)": false}, "structure": {"cell": {"a": 4.554, "c": 7.216}, "sites": [["Mg", "1a", 0, 0, 0], ["Mg", "2d", "1/3", "2/3", 0.3666], ["Sb", "2d", "1/3", "2/3", 0.7721]], "relaxed_in": "r²SCAN+rVV10", "starting_structure": "a measured one from the Crystallography Open Database"}, "notes_on_the_results": {"notes": ["Band gap by G₀W₀: 0.96 eV, indirect, from Γ to a point near k = (0.44, 0, 0.33). The least direct gap is 2.10 eV, at Γ. In r²SCAN+rVV10 the conduction-band bottom lies elsewhere, at K. G₀W₀ puts the band there 0.06 eV above its own bottom. Here k is in the reciprocal axes of the conventional cell.", "The bands' curvature at r²SCAN's least direct gap suggests an exciton with a radius of 35 Å, too wide for the equation's k-meshes, so the equation wasn't tried. The Wannier–Mott model stands in, with r²SCAN's masses and an electronic permittivity of 11.26 by perturbation theory. It gives a binding energy of 0.02 eV. These bands suit that model poorly, so the value is rough. The exciton's brightness isn't calculated.", "Optical gap: 0.94 eV, with a numerical error of about 0.11 eV. That is an estimate of the indirect exciton's energy. Only the direct exciton is calculated, which lies at 2.08 eV, and the indirect one is taken to be bound as strongly. Light makes an indirect exciton only with a phonon, so absorption begins weakly.", "Spin–orbit coupling narrows r²SCAN's gap by 0.12 eV, which isn't included."], "on_the_method": {"caveats": ["The bands' curvature at r²SCAN's least direct gap suggests an exciton with a radius of 35 Å, too wide for the equation's k-meshes, so the equation wasn't tried. The Wannier–Mott model stands in, with r²SCAN's masses and an electronic permittivity of 11.26 by perturbation theory. It gives a binding energy of 0.02 eV. These bands suit that model poorly, so the value is rough.", "Optical gap: 0.94 eV, with a numerical error of about 0.11 eV. That is an estimate of the indirect exciton's energy."], "uncertainty_of_the_calculation": {"optical gap": "0.11 eV"}}}, "run_times": {"this_calculation": ["G₀W₀@r²SCAN quasiparticle energies with their ground state, 5 runs (5 atoms): from 7 s (9 k-points, 324 bands, 100 eV screening cutoff) to 31 s (9 k-points, 1,270 bands, 260 eV screening cutoff) on 4 vCPUs (Intel Xeon), summing to 85 s.", "G₀W₀@r²SCAN quasiparticle energies with their ground state (5 atoms, 108 k-points, 324 bands, 100 eV screening cutoff): 23 s on 16 vCPUs (Intel Xeon).", "r²SCAN+rVV10 single point with band energies (5 atoms, 240 k-points, bands at 25 k-points): 4 s on 4 vCPUs (AMD EPYC).", "r²SCAN single point, 2 runs (5 atoms): 3 s (100 k-points) and 4 s (320 k-points) on 4 vCPUs (AMD EPYC).", "r²SCAN single point with band energies, 6 runs (5 atoms): from 4 s (240 k-points, bands at 12 k-points) to 8 s (320 k-points, bands at 53 k-points) on 4 vCPUs, summing to 35 s.", "r²SCAN DFPT permittivity and Born charges with their ground state (5 atoms, 240 k-points, 672-point k-mesh for the field's response in a reduced basis, 2,112-point k-mesh for the sum of the electric susceptibility): 2.2 min on 16 vCPUs (Intel Xeon).", "r²SCAN+SOC single point with band energies (5 atoms, 144 k-points, with a search for the band edges over many further k-points): 5 s on 16 vCPUs (AMD EPYC).", "Together these used 52 vCPU-minutes."]}}